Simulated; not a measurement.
{"formula": "Ba2RhAuN", "space_group": "P4/mmm", "property": "Bader charges", "method": {"name": "r²SCAN+rVV10, with Bader's analysis of the density", "program": "our DFT code", "known_error": "In our tests on over 100 crystals, our DFT code's and VASP's mean charges of an element differed by 0.01 e in the median, and by about 0.3 e at most, in perchlorates, where our DFT code's match a calculation with all the electrons."}, "notes": ["A Bader charge is not an oxidation state: in a salt it's usually smaller, and in an alloy it also counts how the atoms share the space.", "Our own script averages the atoms' charges, and gives any maximum of the density on a bond between two like atoms of a non-metal or metalloid to those atoms.", "Electrons between the atoms, as in an electride, count as an atom's unless the density has a maximum there.", "The values leave out spin–orbit coupling."], "values": {"mean_charges_e": {"Ba": 1.28, "Rh": -0.24, "Au": -1.03, "N": -1.29}, "mean_basin_volumes_Å3": {"Ba": 25.4, "Rh": 24.9, "Au": 33.8, "N": 12.8}}, "structure": {"cell": {"a": 5.683, "c": 3.787}, "sites": [["Ba", "2e", 0, 0.5, 0.5], ["Rh", "1a", 0, 0, 0], ["Au", "1c", 0.5, 0.5, 0], ["N", "1b", 0, 0, 0.5]], "relaxed_in": "r²SCAN+rVV10", "starting_structure": "a calculated one from the Open Quantum Materials Database"}, "ground_state": {"method": "r²SCAN+rVV10", "program": "our DFT code", "energy_above_hull_meV_per_atom": 0, "magnetic_order": "none"}, "run_times": {"this_property": ["Our DFT code, r²SCAN+rVV10 single point with Bader charges (5 atoms, 648 k-points): 17 s on 4 vCPUs (AMD EPYC)."]}}